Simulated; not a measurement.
{"formula": "KNb8O14", "space_group": "Pbam", "property": "Bader charges", "method": {"name": "r²SCAN, with Bader's analysis of the density", "program": "our DFT code", "known_error": "In our tests on over 100 crystals, our DFT code's and VASP's mean charges of an element differed by 0.01 e in the median, and by about 0.3 e at most, in perchlorates, where our DFT code's match a calculation with all the electrons."}, "notes": ["Sites are numbered by element in the order of the structure's list, and are given only where an element's atoms differ by 0.05 e or more.", "A Bader charge is not an oxidation state: in a salt it's usually smaller, and in an alloy it also counts how the atoms share the space.", "Our own script averages the atoms' charges, and gives any maximum of the density on a bond between two like atoms of a non-metal or metalloid to those atoms.", "Electrons between the atoms, as in an electride, count as an atom's unless the density has a maximum there.", "The remaining notes are on the crystal's structure and ground state.", "Without a U, r²SCAN can turn an insulating oxide or halide with moments into a metal.", "r²SCAN can give a metal moments that are too large, or that the real one lacks, and can choose the wrong order."], "caution": "The crystal's structure or ground state is in some doubt; see the notes after the results.", "values": {"mean_charges_e": {"K": 0.86, "Nb": 2.07, "O": -1.25}, "charges_of_unlike_sites_e": {"Nb1": 1.84, "Nb2": 2.85, "Nb3": 1.8, "O1": -1.2, "O2": -1.32, "O3": -1.25, "O4": -1.21, "O5": -1.24, "O6": -1.27}, "mean_basin_volumes_Å3": {"K": 16.9, "Nb": 11.1, "O": 12.8}}, "structure": {"cell": {"a": 9.353, "b": 10.275, "c": 5.913}, "sites": [["K", "2a", 0, 0, 0], ["Nb", "4g", 0.1211, 0.3331, 0], ["Nb", "4h", 0.1137, 0.8389, 0.5], ["Nb", "8i", 0.1264, 0.5761, 0.2338], ["O", "2b", 0, 0, 0.5], ["O", "2d", 0, 0.5, 0.5], ["O", "4g", 0.2458, 0.157, 0], ["O", "4h", 0.2313, 0.6775, 0.5], ["O", "8i", 0.0056, 0.7517, 0.2503], ["O", "8i", 0.2462, 0.9103, 0.2543]], "relaxed_in": "r²SCAN", "starting_structure": "a calculated one from the Materials Project"}, "ground_state": {"method": "r²SCAN", "program": "our DFT code", "energy_above_hull_meV_per_atom": 0, "magnetic_order": "ferromagnetic", "kind_of_order_is_decided_in_this_method": false}, "notes_on_the_results": {"notes": ["The remaining notes are on the crystal's structure and ground state.", "The magnetic order is undecided, since the lowest states are too close to rank with confidence."]}, "run_times": {"this_property": ["Our DFT code, r²SCAN single point with Bader charges (46 atoms, 168 k-points, spin-polarised): 4.8 min on 16 vCPUs (Intel Xeon)."]}}